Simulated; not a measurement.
{"formula": "Sc3IrGe2", "space_group": "Pnma", "property": "plasma frequency and Fermi velocity", "method": {"name": "r²SCAN", "program": "The DFT code and BoltzTraP2 26.3.1", "known_error": "In our tests on 28 metals, its plasma frequencies missed the measured ones by 13% in the median and were mostly too high, most of all in the magnets Fe and FeSn, at 1.7 and 2.6 times the measured."}, "notes": ["BoltzTraP2 interpolated the bands from 216 irreducible k-points. The sums over the Fermi surface are at 300 K, without spin–orbit coupling. The plasma frequency is Drude's, unscreened. All electrons are taken to have one mean free path λ, which isn't calculated. Correlations that make electrons heavier are left out."], "values": {"plasma_frequency_eV": 1.61, "rms_fermi_velocity_1e5_m_per_s": 2.35, "resistivity_times_mean_free_path_1e-16_ohm_m2": 46.5, "lowest_plasma_frequency_eV": 1.17, "highest_plasma_frequency_eV": 2.11, "resistivity_times_mean_free_path_along_best_axis_1e-16_ohm_m2": 30.5, "resistivity_times_mean_free_path_along_worst_axis_1e-16_ohm_m2": 69.9}, "structure": {"cell": {"a": 11.034, "b": 4.131, "c": 10.202}, "sites": [["Sc", "4c", 0.0524, 0.25, 0.1302], ["Sc", "4c", 0.2338, 0.25, 0.7999], ["Sc", "4c", 0.368, 0.25, 0.0604], ["Ir", "4c", 0.1248, 0.25, 0.3783], ["Ge", "4c", 0.003, 0.25, 0.6839], ["Ge", "4c", 0.3195, 0.25, 0.5089]], "relaxed_in": "r²SCAN", "starting_structure": "a calculated one from the Alexandria database"}, "ground_state": {"method": "r²SCAN", "program": "dft", "energy_above_hull_meV_per_atom": 67, "magnetic_order": "none"}, "notes_on_the_results": {"notes": ["The plasma frequency is 2.11 eV along b, 1.41 along a and 1.17 along c, with a root mean square of 1.61. On their own k-mesh, these sums have 0.35 states per eV and atom at the Fermi level.", "The resistivity times λ is 30.5 × 10⁻¹⁶ Ω m² along b, 57.4 along a and 69.9 along c, with a harmonic mean of 46.5."]}, "run_times": {"this_property": ["r²SCAN single point with band energies, 5 runs (24 atoms, 96 k-points): from 28 s (bands at 36 k-points) to 3.5 min (bands at 320 k-points) on 16 vCPUs (Intel Xeon), summing to 7.8 min.", "BoltzTraP2, band interpolation and Boltzmann transport, 3 runs (24 atoms): from 2 s (11 bands, 36 irreducible k-points) to 3 s (12 bands, 216 irreducible k-points) on 4 vCPUs (AMD EPYC), summing to 7 s.", "Together these used 2.1 vCPU-hours."]}}